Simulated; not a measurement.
{"formula": "CaCoRhSi2", "space_group": "I-4m2", "property": "relaxed structure and formation energy", "method": {"name": "r²SCAN", "program": "dft", "known_error": "On alloys and other crystals with few anions or none in our tests, it missed measured formation enthalpies by 0.05 eV per atom and volumes by 1.5% on average. Its competing phases and elements may have used one too. Put on one zero, their energies agreed within 0.13 meV per atom in nine of ten, but about one magnetic run in fifty ended in another state."}, "notes": ["A learned potential took the relaxation's first steps, and DFT finished it. No distortion of lower symmetry was looked for, except any that an order of spins or orbitals brings, so the crystal may be unstable against one.", "The hull is built from a list of measured and predicted phases of these elements, in the same method. Most of those were relaxed by a learned potential and then loosely by DFT, which in a few left the potential's cell as it was.", "In our tests the cohesive energies of 22 transition metals missed by 0.4 eV per atom on average, and a compound carries its elements' errors in proportion.", "The states at the Fermi level are averaged over about 0.1 eV.", "Our list of phases has no other structure of this formula, so none was compared.", "r²SCAN puts the magnetic metals Cr, Fe and Co too low in energy beside many of their compounds, so one that has been made can seem unstable, most of all where that element is among its competing phases. In our tests, the formation energies of CoSb, Co₂P, Zr₂Co, HfCo₂, FeGe, FeSi and Cr₃Si lay about 0.1 to 0.2 eV per atom above measured ones, but those of Pt's alloys with Cr or Fe (CrPt₃, FePt, FePt₃ and Fe₃Pt) lay about as far below."], "values": {"formation_energy_eV_per_atom": -0.775, "energy_above_hull_meV_per_atom": 21, "cohesive_energy_eV_per_atom": 5.09, "band_gap_eV": 0.0, "states_at_fermi_level_per_eV_per_atom": 0.31, "unenhanced_sommerfeld_coefficient_mJ_per_K2_per_mol_of_atoms": 0.72, "density_g_per_cm3": 5.45, "volume_Å3_per_atom": 15.74, "magnetic_order": "none", "dimensions_of_bonding": 3, "is_polar": false, "nearest_neighbours_Å": {"Co–Si": 2.32, "Rh–Si": 2.32, "Ca–Si": 3.09}, "neighbours": {"Ca": "8 Si at 3.09 Å, 4 Co at 3.19 Å and 4 Rh at 3.19 Å [2 more Si at 3.70 Å]", "Co": "4 Si at 2.32 Å, 4 Rh at 2.81 Å and 4 Ca at 3.19 Å", "Rh": "4 Si at 2.32 Å, 4 Co at 2.81 Å and 4 Ca at 3.19 Å", "Si": "2 Co at 2.32 Å, 2 Rh at 2.32 Å, 1 Si at 2.58 Å and 4 Ca at 3.09 Å [1 more Ca at 3.70 Å]"}, "shortest_distances_of_other_pairs_Å": {"Ca–Ca": 3.97, "Co–Co": 3.97, "Rh–Rh": 3.97}, "lowest_mixture_of_other_formulas": [{"formula": "CaCo2Si2", "space_group": "I4/mmm", "share_of_atoms": 0.5, "formation_energy_eV_per_atom": -0.547, "structure_is_from": "the Materials Project"}, {"formula": "CaRh2Si2", "space_group": "I4/mmm", "share_of_atoms": 0.5, "formation_energy_eV_per_atom": -1.046, "structure_is_from": "the Materials Project"}], "energy_above_that_mixture_meV_per_atom": 21}, "structure": {"cell": {"a": 3.974, "c": 9.967}, "sites": [["Ca", "2a", 0, 0, 0], ["Co", "2c", 0, 0.5, 0.25], ["Rh", "2d", 0, 0.5, 0.75], ["Si", "4e", 0, 0, 0.3707]], "relaxed_in": "r²SCAN", "before_relaxation": {"source": "a calculated one from the Open Quantum Materials Database", "space_group": "I-4m2", "cell": {"a": 3.999, "c": 9.981}, "sites": [["Ca", "2a", 0, 0, 0], ["Co", "2c", 0, 0.5, 0.25], ["Rh", "2d", 0, 0.5, 0.75], ["Si", "4e", 0, 0, 0.3723]]}}, "notes_on_the_results": {"notes": ["The formation energy is relative to fcc Ca, ferromagnetic fcc Co (lower in r²SCAN than its usual form), fcc Rh and diamond Si.", "No lower state came from starting with parallel or opposed spins."]}, "run_times": {"relaxation_and_ground_state": ["The learned potential PET-OMat, first guess at the structure, which DFT may not use (5 atoms): 14 s on 4 vCPUs (AMD EPYC).", "r²SCAN single point, 10 runs: from 8 s (5 atoms, 400 k-points, light settings) to 35 s (10 atoms, 196 k-points, spin-polarised, light settings) on 4 vCPUs, summing to 2.6 min.", "r²SCAN single point (10 atoms, 288 k-points, spin-polarised, light settings): 21 s on 16 vCPUs (AMD EPYC).", "r²SCAN relaxation (5 atoms, 512 k-points, 5 steps): 19 s on 4 vCPUs (AMD EPYC).", "r²SCAN single point with band energies (5 atoms, 576 k-points, bands at 284 k-points): 19 s on 4 vCPUs (AMD EPYC).", "Together these used 20 vCPU-minutes."]}}